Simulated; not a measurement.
{"formula": "RbCuH2", "space_group": "Fddd", "property": "relaxed structure and formation energy", "method": {"name": "r²SCAN", "program": "dft", "known_error": "On compounds other than oxides and halides in our tests, it missed measured formation enthalpies by 0.06 eV per atom and volumes by 1.6% on average. Its competing phases and elements may have used any of our builds. Put on one zero, their energies agreed within 0.13 meV per atom in nine of ten, but about one magnetic run in fifty ended in another state."}, "notes": ["A learned potential took the relaxation's first steps, and DFT finished it. No distortion of lower symmetry was looked for, except any that an order of spins or orbitals brings, so the crystal may be unstable against one.", "The hull is built from a list of measured and predicted phases of these elements, in the same method. Most of those were relaxed by a learned potential and then loosely by DFT, which in a few left the potential's cell as it was.", "In our tests the cohesive energies of 22 transition metals missed by 0.4 eV per atom on average, and a compound carries its elements' errors in proportion.", "The formation energy leaves out zero-point energy, which matters with so much hydrogen.", "A label such as Cu1 counts that element's sites, in the structure's order.", "The formation energy is relative to bcc Rb, fcc Cu and H₂ molecules.", "The gap in r²SCAN is typically 20 to 30% too narrow, by our tests."], "structure": {"origin_choice": 2, "cell": {"a": 4.662, "b": 11.519, "c": 20.807}, "sites": [["Rb", "16g", 0.125, 0.125, 0.2973], ["Cu", "8a", 0.125, 0.125, 0.125], ["Cu", "8b", 0.125, 0.125, 0.625], ["H", "32h", 0.1234, 0.2963, 0.4162]], "relaxed_in": "r²SCAN", "before_relaxation": {"source": "a guess, made by putting other elements into another crystal's structure, and relaxing or resizing it with learned potentials", "space_group": "Fddd", "origin_choice": 2, "cell": {"a": 4.636, "b": 11.511, "c": 20.731}, "sites": [["Rb", "16g", 0.125, 0.125, 0.2959], ["Cu", "8a", 0.125, 0.125, 0.125], ["Cu", "8b", 0.125, 0.125, 0.625], ["H", "32h", 0.1213, 0.2953, 0.418]]}}, "values": {"formation_energy_eV_per_atom": -0.194, "energy_above_hull_meV_per_atom": 0, "cohesive_energy_eV_per_atom": 2.52, "band_gap_eV": 1.71, "gap_is_direct": false, "least_direct_gap_eV": 1.72, "density_g_per_cm3": 3.59, "volume_Å3_per_atom": 17.46, "magnetic_order": "none", "dimensions_of_bonding": 3, "is_polar": false, "nearest_neighbours_Å": {"Cu–H": 1.7, "Rb–H": 3.1}, "neighbours": {"Rb": "8 H at 3.10 to 3.16 Å", "Cu1": "4 H at 1.70 Å and 2 Cu at 2.33 Å (Cu–Cu–Cu 180°) [CuH₄ tetrahedron, angles 94 to 120°]", "Cu2": "4 H at 1.71 Å and 2 Cu at 2.33 Å (Cu–Cu–Cu 180°) [CuH₄ tetrahedron, angles 94 to 120°]", "H": "2 Cu at 1.70 and 1.71 Å (86° apart) and 4 Rb at 3.10 to 3.16 Å"}, "shortest_distances_of_other_pairs_Å": {"Rb–Cu": 3.5, "Rb–Rb": 3.68}, "lowest_mixture_of_other_formulas": [{"formula": "RbCu2H3", "space_group": "Cmcm", "share_of_atoms": 0.75, "formation_energy_eV_per_atom": -0.092, "structure_is_from": "Alexandria"}, {"formula": "RbH", "space_group": "Fm-3m", "share_of_atoms": 0.25, "formation_energy_eV_per_atom": -0.257, "structure_is_from": "the Materials Project"}], "energy_above_that_mixture_meV_per_atom": -60}, "notes_on_the_results": {"notes": ["Through its 4 H, each Cu shares edges with 2 Cu. That count leaves out Rb.", "Learned potentials relaxed some other structures of this formula and put them higher, and DFT didn't calculate them. The nearest is in space group Fd-3m, and is estimated to lie about 60 meV per atom higher.", "The relaxed crystal is itself among the listed phases, one built by analogy with a form of Rb₂LiCuH₄.", "No moments survive from a start with parallel spins.", "The band gap is indirect, from a point near k = (0.53, 0, 0) to a point near k = (0.5, 0, 0). At their nearest, the two edges' k-points lie 0.05 Å⁻¹ apart. The least direct gap lies at a point near k = (0.5, 0, 0). Here k is in the reciprocal axes of the conventional cell."]}, "run_times": {"relaxation_and_ground_state": ["The learned potential PET-MAD, first guess at the structure, which DFT may not use (16 atoms): 14 s on 4 vCPUs (AMD EPYC).", "r²SCAN single point, 2 runs (16 atoms): 11 s (48 k-points, spin-polarised) and 23 s (160 k-points) on 4 vCPUs (Intel Xeon).", "r²SCAN relaxation (16 atoms, 48 k-points, 6 steps): 17 s on 4 vCPUs (Intel Xeon).", "r²SCAN single point with band energies (16 atoms, 48 k-points, bands at 73 k-points): 11 s on 16 vCPUs (Intel Xeon).", "r²SCAN single point with band energies (16 atoms, 48 k-points, bands at 9 k-points): 13 s on 4 vCPUs (Intel Xeon).", "Together these used 8.1 vCPU-minutes."]}}